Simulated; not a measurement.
{"formula": "Pd8Ag2Bi", "space_group": "C2/m", "property": "optical response and colour of a metal", "method": {"name": "r²SCAN", "program": "dft", "known_error": "In our tests on 21 metals, its reflectance near 633 nm missed the measured one by 4 percentage points in the median, but by 19 to 28 in copper, TiN and AuAl₂, and in an earlier test by 38 in VN."}, "notes": ["The spectrum is that of independent particles, without local fields or spin–orbit coupling. The free electrons' damping isn't calculated, but taken as 0.1 eV. The transitions between bands are smeared by 0.1 eV, and their lifetimes, which would smooth peaks and dips, are left out.", "A reflectance is a flat surface's at normal incidence, and the colour is that of its mirror reflection in daylight. They and ε are means over polarisations. The film is free-standing and has that mean ε, and the sunlight is AM1.5G. The sphere is far smaller than the wavelength, and a value for a range is a mean over photon energy.", "The lowest plasmon is taken as the first energy at which ε₁ rises through zero with an ε₂ under 2, or under 5 if that zero is sharp."], "structure": {"cell": {"a": 14.377, "b": 4.081, "c": 6.214, "beta": 104.06}, "sites": [["Pd", "4i", 0.0908, 0, 0.4582], ["Pd", "4i", 0.1824, 0, 0.9097], ["Pd", "4i", 0.3607, 0, 0.8166], ["Pd", "4i", 0.4551, 0, 0.2777], ["Ag", "4i", 0.2734, 0, 0.3621], ["Bi", "2a", 0, 0, 0]], "relaxed_in": "r²SCAN", "starting_structure": "a calculated one from the Alexandria database"}, "values": {"unscreened_plasma_energy_of_free_electrons_eV": 3.74, "least_unscreened_plasma_energy_over_polarisations_eV": 3.2, "polarisation_of_plasmon_and_onset": "in the direction in which the crystal conducts best", "lowest_plasmon_eV": null, "interband_onset_eV": null, "reflectance_percent": {"450 nm": 57, "550 nm": 60, "633 nm": 63, "650 nm": 63}, "permittivity_at_633_nm": {"ε1": -8.3, "ε2": 20}, "interband_ε2": {"0.5 eV": 87, "0.75 eV": 64, "1 eV": 48, "1.25 eV": 35, "1.5 eV": 29, "2 eV": 19, "3 eV": 11, "5 eV": 5.6}, "plasmonic_quality_−ε1/ε2_at_633_nm": 0.42, "colour_CIELAB": {"L*": 82, "a*": 0, "b*": 3, "C*": 3}, "sunlight_absorbed_by_an_opaque_piece_percent": 35, "daylight_through_a_10_nm_film_percent": 24, "width_of_hyperbolic_range_eV": 0.0, "absorption_of_a_small_sphere_in_water_um2_per_um3": {"400 to 700 nm": 18, "700 to 1350 nm": 4.3}, "mean_interband_ε2_from_800_to_2500_nm": 50}, "ground_state": {"method": "r²SCAN", "program": "dft", "energy_above_hull_meV_per_atom": 3, "magnetic_order": "none"}, "notes_on_the_results": {"notes": ["The free electrons' plasma energy is 3.74 eV (4.1 at 33° from a, 3.9 at 19° from c and 3.2 along b). The plasmon is given for light polarised in the direction in which the crystal conducts best. That polarisation's ε₁ first rises through zero at 7.36 eV, but with an ε₂ of 2.7 that is too damped to count as a plasmon. With such a loss a zero counts only if its width is under a fifth of its energy, and this one's width is 4.89 eV. That polarisation has no plasmon up to 24 eV.", "For light polarised in the direction in which the crystal conducts best, the ε₂ of the transitions between bands is already over 1 at 0.3 eV, the lowest energy that is looked at, so no onset is given.", "At 633 nm, depending on the polarisation, the reflectance runs from 61 to 64%, a contrast of 2 points by the unrounded values.", "The absorption of a small sphere of it in water has no strong, clear peak between 0.5 and 5 eV, but rises to 82 μm² per μm³ by 5 eV. The sphere's plasmon needs ε₁ near −3.5 and a small ε₂.", "From 7.11 eV to 7.38 eV, ε₁ is negative for one polarisation and positive for another. But to count as hyperbolic it has to be larger in size than ε₂ in both, and no such range is 0.05 eV wide. Within that stretch it comes nearest at 7.26 eV, where ε is −0.13 + 2.8i at 6° from a and 0.13 + 2.8i along b."]}, "run_times": {"this_property": ["r²SCAN single point with independent-particle optics (11 atoms, 405 k-points, 194 bands, k·p interpolation between the k-points): 78 s on 16 vCPUs (AMD EPYC)."]}}